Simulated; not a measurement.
{"formula": "CsNbO(P2O7)", "space_group": "P2_1/c", "property": "band gap", "method": {"name": "HSE06, without phonons or spin–orbit coupling, but for the values that name the coupling", "program": "dft"}, "notes": ["Coordinates of k are in the reciprocal axes of the conventional cell.", "The remaining notes are on the crystal's structure and ground state.", "A real form can lie above another if it is made at high pressure or temperature. DFT can also misrank two forms, as r²SCAN puts rutile above anatase, and hcp Co above bcc."], "caution": "The crystal's structure or ground state is in some doubt; see the notes after the results.", "structure": {"cell": {"a": 4.932, "b": 8.885, "c": 18.805, "beta": 99.81}, "sites": [["Cs", "4e", 0.1589, 0.2123, 0.4405], ["Nb", "4e", 0.3369, 0.0552, 0.1672], ["P", "4e", 0.1271, 0.1214, 0.7428], ["P", "4e", 0.1947, 0.7152, 0.8926], ["O", "4e", 0.0122, 0.1562, 0.1039], ["O", "4e", 0.0337, 0.5915, 0.8373], ["O", "4e", 0.0705, 0.5855, 0.7052], ["O", "4e", 0.2181, 0.2174, 0.2492], ["O", "4e", 0.2825, 0.6369, 0.962], ["O", "4e", 0.3621, 0.0069, 0.7514], ["O", "4e", 0.409, 0.5673, 0.602], ["O", "4e", 0.4278, 0.7279, 0.3549]], "relaxed_in": "r²SCAN", "starting_structure": "a calculated one from the Materials Project"}, "values": {"band_gap_eV": 5.19, "gap_type": "direct", "valence_top_at": "Γ", "conduction_bottom_at": "Γ", "least_direct_gap_eV": 5.19, "band_gap_with_spin_orbit_eV": 5.19}, "ground_state": {"method": "r²SCAN", "program": "dft", "energy_above_hull_meV_per_atom": 15, "band_gap_eV": 3.98, "magnetic_order": "none"}, "notes_on_the_results": {"notes": ["The valence bands are as high at a point near k = (0, 0.25, 0), to within 0.01 eV.", "Spin–orbit coupling doesn't change the gap in r²SCAN on this structure, and so is taken not to change HSE06's.", "The remaining notes are on the crystal's structure and ground state.", "The crystal lies 15 meV per atom above another structure of this formula, a measured one (COD 1521644) in space group C2/m."], "on_the_method": {"known_error": "In our tests on 35 oxides of early transition metals to which it gave over 4 eV, HSE06's gap was always wider than the measured one, mostly an edge of absorption, by 1.0 eV on average."}}, "run_times": {"this_property": ["HSE06 single point with band energies (48 atoms, 8 k-points, bands at 5 k-points): 65 s on 32 vCPUs (Intel Xeon).", "r²SCAN+SOC single point with band energies (48 atoms, 12 k-points, with a search for the band edges over many further k-points): 1.7 min on 16 vCPUs (Intel Xeon).", "Together these used 62 vCPU-minutes.", "Of these, the runs added for a study of the band edges with spin–orbit coupling (methods run: r²SCAN+SOC) used 27 vCPU-minutes.", "A calculation may also rest on runs that weren't added for it."]}}